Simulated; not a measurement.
{"formula": "Zr6O11", "space_group": "Pmm2", "property": "Seebeck coefficient against doping and temperature", "of": {"carriers": "holes"}, "method": {"name": "Boltzmann equation at a constant relaxation time, on r²SCAN's bands with spin–orbit coupling", "program": "The DFT code and BoltzTraP2 26.3.1", "known_error": "In our tests on 18 doped crystals with gaps under 1 eV in r²SCAN, it missed 76 measured coefficients by 24 μV/K in the median, and nine in ten by under 100. Our checks add no k-points between the lines that a note describes, so a value can occasionally be off by several times what they show, above all where many bands cross near an edge, as in a supercell."}, "notes": ["Each mass is that of one parabolic band with as many holes and the same conductivity or Seebeck coefficient. Those are of the holes alone, and count the undoped crystal's own among them.", "While one sign of carrier conducts, the coefficient depends on how the relaxation time changes with energy, and not on its length. The second set of values has scattering in proportion to the density of states, which in doped crystals missed measurements by more, nearly always falling short, and sometimes had the wrong sign.", "The highest power factor is sought among the dopings of 10¹⁷ to 10²¹ per cm³ that give the coefficient the carriers' own sign, and leave the Fermi level within 0.5 eV of the gap.", "Doping only moves the Fermi level in the static crystal's bands, which is crude at 10²¹ per cm³. Phonon drag and polarons are left out, and whether the crystal can be so doped or so heated isn't calculated."], "caution": "Some of these results are doubtful; see the notes after them.", "structure": {"cell": {"a": 3.587, "b": 3.604, "c": 15.612}, "sites": [["Zr", "1a", 0, 0, 0], ["Zr", "1a", 0, 0, 0.3313], ["Zr", "1a", 0, 0, 0.6645], ["Zr", "1d", 0.5, 0.5, 0.1665], ["Zr", "1d", 0.5, 0.5, 0.4969], ["Zr", "1d", 0.5, 0.5, 0.8319], ["O", "1b", 0, 0.5, 0.0655], ["O", "1b", 0, 0.5, 0.2337], ["O", "1b", 0, 0.5, 0.3972], ["O", "1b", 0, 0.5, 0.5641], ["O", "1b", 0, 0.5, 0.7311], ["O", "1b", 0, 0.5, 0.8984], ["O", "1c", 0.5, 0, 0.1046], ["O", "1c", 0.5, 0, 0.4311], ["O", "1c", 0.5, 0, 0.5989], ["O", "1c", 0.5, 0, 0.7669], ["O", "1c", 0.5, 0, 0.9351]], "relaxed_in": "r²SCAN", "starting_structure": "a calculated one from the Alexandria database"}, "values": {"net_doping_per_cm3": [1e+18, 1e+19, 1e+20, 1e+21], "seebeck_coefficient_microvolt_per_K": {"300 K": [559, 361, 164, 37], "600 K": [485, 425, 231, 86], "900 K": [35, 292, 283, 124]}, "seebeck_coefficient_with_scattering_by_density_of_states_microvolt_per_K": {"300 K": [553, 355, 156, -10], "600 K": [512, 404, 206, 17], "900 K": [114, 306, 240, 58]}, "seebeck_coefficient_by_axis_microvolt_per_K": {"a": {"300 K": [555, 357, 159, 23], "600 K": [511, 415, 219, 58], "900 K": [76, 302, 262, 92]}, "b": {"300 K": [573, 375, 179, 62], "600 K": [419, 454, 263, 128], "900 K": [-32, 273, 327, 167]}, "c": {"300 K": [543, 345, 159, 50], "600 K": [617, 433, 240, 100], "900 K": [363, 435, 302, 142]}}, "conductivity_over_relaxation_time_1e18_per_ohm_m_s": {"300 K": [0.016, 0.16, 1.6, 11], "600 K": [0.018, 0.14, 1.4, 10], "900 K": [0.13, 0.18, 1.2, 9.3]}, "conductivity_over_relaxation_time_by_axis_1e18_per_ohm_m_s": {"a": {"300 K": [0.038, 0.37, 3.6, 21], "600 K": [0.038, 0.32, 3.0, 19], "900 K": [0.24, 0.35, 2.4, 16]}, "b": {"300 K": [0.011, 0.11, 1.1, 12], "600 K": [0.015, 0.12, 1.2, 12], "900 K": [0.15, 0.18, 1.2, 12]}, "c": {"300 K": [9.7e-06, 9.6e-05, 0.00087, 0.0076], "600 K": [9.3e-06, 8.3e-05, 0.0008, 0.0069], "900 K": [4.9e-05, 9.4e-05, 0.00073, 0.0063]}}, "undoped_seebeck_coefficient_microvolt_per_K": {"300 K": -2, "600 K": 4, "900 K": -8}, "undoped_seebeck_coefficient_with_scattering_by_density_of_states_microvolt_per_K": {"300 K": 254, "600 K": 166, "900 K": 77}, "undoped_seebeck_coefficient_by_axis_microvolt_per_K": {"a": {"300 K": 318, "600 K": 121, "900 K": 35}, "b": {"300 K": -526, "600 K": -194, "900 K": -76}, "c": {"300 K": null, "600 K": 683, "900 K": 339}}, "undoped_conductivity_over_relaxation_time_1e18_per_ohm_m_s": {"300 K": 7.5e-06, "600 K": 0.01, "900 K": 0.13}, "undoped_conductivity_over_relaxation_time_by_axis_1e18_per_ohm_m_s": {"a": {"300 K": 1.4e-05, "600 K": 0.019, "900 K": 0.24}, "b": {"300 K": 8.5e-06, "600 K": 0.011, "900 K": 0.15}, "c": {"300 K": 2.3e-09, "600 K": 3.1e-06, "900 K": 4.6e-05}}, "undoped_carriers_of_each_sign_per_cm3": {"300 K": 230000000000000.0, "600 K": 3.6e+17, "900 K": 5.3e+18}, "fermi_level_below_the_valence_band_top_eV": {"300 K": [-0.12, -0.06, 0.02, 0.22], "600 K": [-0.27, -0.15, -0.02, 0.19], "900 K": [-0.32, -0.26, -0.09, 0.15]}, "conductivity_mass_in_electron_masses": {"300 K": [1.7, 1.7, 1.8, 2.5], "600 K": [2.0, 2.0, 2.0, 2.7], "900 K": [2.3, 2.3, 2.4, 3.0]}, "seebeck_mass_in_electron_masses": {"300 K": [1.7, 1.7, 1.5, 1.2], "600 K": [1.4, 1.4, 1.3, 1.5], "900 K": [1.4, 1.4, 1.4, 1.6]}, "highest_power_factor_over_relaxation_time_1e10_W_per_m_K2_s": {"300 K": 4.2, "600 K": 8.3, "900 K": 14}, "doping_at_that_power_factor_per_cm3": {"300 K": 9e+19, "600 K": 2e+20, "900 K": 8e+20}, "seebeck_coefficient_at_that_power_factor_microvolt_per_K": {"300 K": 170, "600 K": 166, "900 K": 138}, "gap_of_these_bands_eV": 0.67}, "ground_state": {"method": "r²SCAN", "program": "dft", "energy_above_hull_meV_per_atom": 82, "magnetic_order": "none"}, "notes_on_the_results": {"notes": ["The undoped crystal's own electrons and holes change the coefficient by 10 μV/K or more up to 10¹⁸ per cm³ at 600 K and up to 10¹⁹ at 900 K, and the second set's often at heavier doping and lower temperature too. Those values hang on the gap, and on giving electrons and holes the same relaxation time. r²SCAN usually makes a gap too narrow. HSE06 gives these bands a gap of 1.15 eV.", "The bands have a gap of 0.67 eV, against a gap of 0.68 eV without spin–orbit coupling.", "The sums count the calculated bands' states within 1.2 eV of the band edges, with BoltzTraP2's limit on the Fermi function's argument (fd._FD_XMAX) set to 60. For the second set, our script finds the mean squared velocity at each energy in bins of 0.005 meV, on up to eight randomly shifted k-meshes.", "BoltzTraP2 interpolated the bands from 540 k-points that symmetry leaves distinct, and misses further points near the edges by about 1 meV. The crystal's lattice planes lie up to 15.6 Å apart, so each k-point near a band edge was put on a line of 16 across the zone, at right angles to those planes. As a check, the sums were repeated with lines of half as many, and with a Fourier series that is smoother from one line to the next, each time with other random shifts. That changes the given tables of Seebeck coefficients and conductivities by 5% or less, with a coefficient's size taken as at least 86 μV/K and at most 500. Any that it changes by over 5%, or doesn't give, is null, as is an axis's coefficient wherever its conductivity is. So is any mass or power factor that rests on one, or itself changes by over 10%, or whose best doping isn't settled.", "The undoped values hang on the gap, and the coefficient above all on the assumption that electrons and holes have the same relaxation time. At 300 and 900 K the two sets disagree even in its sign, so the bands alone don't settle it. At 300 K they hold only for a perfect crystal, since a real one's defects can outnumber so few carriers.", "The values without an axis are for grains of all orientations side by side. It can conduct under 5% as well along c as it does at best, so the coefficient there is of little use, and a few carriers of the other sign can set it.", "The remaining notes are on the crystal's structure and ground state.", "Learned potentials relaxed some other structures of this formula and put them higher, and DFT didn't calculate them, so one may still be lower.", "At its size, the gap in r²SCAN is typically 20 to 40% too narrow, by our tests, and can be under half the real one."]}, "run_times": {"this_property": ["r²SCAN+SOC single point with band energies, 3 runs (17 atoms, 98 k-points): from 21 s (bands at 11 k-points) to 53 s (bands at 120 k-points) on 16 vCPUs (AMD EPYC), summing to 1.7 min.", "r²SCAN+SOC single point with band energies, 2 runs (17 atoms, 98 k-points, bands at 205 k-points): 3.1 to 4.8 min each on 16 vCPUs (Intel Xeon).", "BoltzTraP2, band interpolation and Boltzmann transport, 3 runs (17 atoms, 18 bands): from 11 s (299 irreducible k-points) to 32 s (540 irreducible k-points) on 4 vCPUs (AMD EPYC), summing to 72 s.", "Together these used 2.6 vCPU-hours."]}}